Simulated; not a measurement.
{"formula": "Li2SrSnS4", "space_group": "I-42m", "property": "Bader charges", "method": {"name": "r²SCAN, with Bader's analysis of the density", "program": "our DFT code", "known_error": "In our tests on over 100 crystals, our DFT code's and VASP's mean charges of an element differed by 0.01 e in the median, and by about 0.3 e at most, in perchlorates, where our DFT code's match a calculation with all the electrons."}, "notes": ["A Bader charge is not an oxidation state: in a salt it's usually smaller, and in an alloy it also counts how the atoms share the space.", "Our own script averages the atoms' charges, and gives any maximum of the density on a bond between two like atoms of a non-metal or metalloid to those atoms.", "The values leave out spin–orbit coupling.", "The remaining notes are on the crystal's structure and ground state.", "The gap in r²SCAN is typically 20 to 30% too narrow, by our tests."], "structure": {"cell": {"a": 6.693, "c": 8.011}, "sites": [["Li", "4d", 0, 0.5, 0.25], ["Sr", "2a", 0, 0, 0], ["Sn", "2b", 0, 0, 0.5], ["S", "8i", 0.2074, 0.2074, 0.3289]], "relaxed_in": "r²SCAN", "starting_structure": "a measured one from the Crystallography Open Database"}, "values": {"mean_charges_e": {"Li": 0.89, "Sr": 1.59, "Sn": 1.61, "S": -1.25}, "mean_basin_volumes_Å3": {"Li": 3.9, "Sr": 19.6, "Sn": 16.9, "S": 33.8}}, "ground_state": {"method": "r²SCAN", "program": "our DFT code", "energy_above_hull_meV_per_atom": 0, "magnetic_order": "none"}, "run_times": {"this_property": ["Our DFT code, r²SCAN single point with Bader charges (8 atoms, 6×6×6 k-mesh): 10 s on 4 vCPUs (AMD EPYC)."]}}